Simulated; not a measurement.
{"formula": "NbNiSn", "space_group": "P6_3/mmc", "property": "Mössbauer parameters", "of": {"nucleus": "119Sn"}, "method": {"name": "r²SCAN", "program": "dft", "known_error": "In our tests its isomer shifts missed 27 measured ones by 0.12 mm/s on average, and its splittings were typically a quarter off, and too large for tin(II)."}, "notes": ["The parameters are for atoms at rest. Velocities are for the γ ray of 23.87 keV. The splitting has the sign of eQVzz, for the excited level's tabulated quadrupole moment Q of −132 mb (Stone, IAEA, INDC(NDS)-0833, 2021).", "The isomer shift is against CaSnO₃ or SnO₂, from the density at the nucleus by a straight line that is fitted to the measured shifts of 27 sites. How well it ranks similar crystals hasn't been tested.", "Spin–orbit coupling is left out, which can move the gradients at and beside Sn. In our tests it moved some heavy elements' by next to nothing, and Bi's in Bi₂Se₃ by over half."], "structure": {"cell": {"a": 4.402, "c": 5.825}, "sites": [["Nb", "2a", 0, 0, 0], ["Ni", "2c", "1/3", "2/3", 0.25], ["Sn", "2d", "1/3", "2/3", 0.75]], "relaxed_in": "r²SCAN", "starting_structure": "a calculated one from the Alexandria database"}, "values": {"sites": {"Sn": {"isomer_shift_mm_per_s": 1.45, "quadrupole_splitting_mm_per_s": -1.09, "Vzz_1e21_V_per_m2": 13.1, "asymmetry": 0, "Vzz_axis": "along c"}}}, "ground_state": {"method": "r²SCAN", "program": "dft", "energy_above_hull_meV_per_atom": 122, "magnetic_order": "none"}, "notes_on_the_results": {"notes": ["By Löwdin's projections, Sn's valence shell holds 1.29 s and 3.11 p electrons, of which the p orbital along the axis of Vzz holds 0.99 electrons, and the two across it 1.06 each on average. These counts move charge from anions to cations, so they compare only between sites with like neighbours, and to about 0.03 electron. In our tests an imbalance of under 0.2 electron followed the gradient poorly. In a few test crystals an s electron was worth about +3.6 mm/s of shift, and a p electron −0.4.", "The remaining notes are on the crystal's structure and ground state.", "Another structure of this formula, one built by analogy with a form of NbCoSn, in space group F-43m, lies 25 meV per atom below the crystal."]}, "run_times": {"this_property": ["r²SCAN single point with electric field gradients, 2 runs (6 atoms): 45 s (2,475 k-points) and 94 s (5,054 k-points) on 4 vCPUs (Intel Xeon).", "r²SCAN single point (6 atoms, 1,089 k-points): 34 s on 4 vCPUs (Intel Xeon).", "Together these used 12 vCPU-minutes."]}}